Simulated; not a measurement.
{"formula": "Ba2NbN3", "space_group": "C2/c", "property": "band gap under pressure", "method": {"name": "r²SCAN, from cells of slightly less and more volume with the shape and atoms relaxed, at 0 K", "program": "dft", "known_error": "In our tests of r²SCAN on nine mostly stiff crystals without moments, the gap's dE/d ln V was on average 1.0 eV from the measured one and its dE/dP 7 meV per GPa, though a soft crystal's error per GPa can be many times that."}, "notes": ["The remaining notes are on the crystal's structure and ground state.", "The gap in r²SCAN is typically 20 to 30% too narrow, by our tests."], "structure": {"cell": {"a": 6.174, "b": 11.815, "c": 13.278, "beta": 91.49}, "sites": [["Ba", "8f", 0.2426, 0.1138, 0.4237], ["Ba", "8f", 0.2464, 0.1986, 0.8569], ["Nb", "8f", 0.2386, 0.498, 0.3338], ["N", "4e", 0, 0.0063, 0.25], ["N", "4e", 0, 0.567, 0.25], ["N", "8f", 0.1852, 0.3435, 0.3707], ["N", "8f", 0.223, 0.0895, 0.0495]], "relaxed_in": "r²SCAN", "starting_structure": "a calculated one from the Materials Project"}, "values": {"gap_slope_with_pressure_meV_per_GPa": -19.1, "gap_slope_with_log_volume_eV": 1.27, "least_direct_gap_slope_with_log_volume_eV": 1.12, "hydrostatic_bulk_modulus_GPa": 66.3}, "ground_state": {"method": "r²SCAN", "program": "dft", "energy_above_hull_meV_per_atom": 0, "band_gap_eV": 2.32, "magnetic_order": "none"}, "notes_on_the_results": {"notes": ["With 2% less and more volume (steps of 0.02 in ln V), and the shape and atoms relaxed, the pressure changes by +1.40 and −1.25 GPa, which is a bulk modulus of 66.3 GPa. Each 1% of volume changes a by 0.38%, b by 0.32% and c by 0.30%, and the angles too.", "The r²SCAN gap changes by −26 meV when squeezed and by +25 meV when stretched, so dE/d ln V is 1.27 eV and dE/dP is −19.1 meV per GPa.", "The least direct gap changes by −23 meV when squeezed and by +22 meV when stretched, so its dE/d ln V is 1.12 eV and its dE/dP is −16.8 meV per GPa."]}, "run_times": {"this_property": ["r²SCAN relaxation in a fixed cell, 7 runs (24 atoms, 108 k-points): from 28 s (4 steps) to 44 s (6 steps) on 16 vCPUs (AMD EPYC), summing to 4.0 min.", "r²SCAN single point with band energies, 3 runs (24 atoms, 24 k-points): from 11 s (bands at 37 k-points) to 14 s (bands at 44 k-points) on 16 vCPUs (AMD EPYC), summing to 36 s.", "Together these used 73 vCPU-minutes."]}}